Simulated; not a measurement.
{"formula": "Ni2ZnP2", "space_group": "C2/m", "property": "relaxed structure and formation energy", "method": {"name": "r²SCAN", "program": "dft", "known_error": "On compounds other than oxides and halides in our tests, it missed measured formation enthalpies by 0.06 eV per atom and volumes by 1.6% on average. Its competing phases and elements may have used any of our builds. Put on one zero, their energies agreed within 0.13 meV per atom in nine of ten, but about one magnetic run in fifty ended in another state."}, "notes": ["A learned potential took the relaxation's first steps, and DFT finished it. No distortion of lower symmetry was looked for, except any that an order of spins or orbitals brings, so the crystal may be unstable against one.", "The hull is built from a list of measured and predicted phases of these elements, in the same method. Most of those were relaxed by a learned potential and then loosely by DFT, which in a few left the potential's cell as it was.", "In our tests the cohesive energies of 22 transition metals missed by 0.4 eV per atom on average, and a compound carries its elements' errors in proportion.", "The states at the Fermi level are averaged over about 0.1 eV.", "The formation energy is relative to ferromagnetic fcc Ni, hcp Zn and black P (measured enthalpies usually start from red P or else from white P, which lies higher).", "Our list of phases has no other structure of this formula, so none was compared."], "structure": {"cell": {"a": 5.095, "b": 6.08, "c": 4.473, "beta": 110.75}, "sites": [["Ni", "4g", 0, 0.2057, 0], ["Zn", "2c", 0, 0, 0.5], ["P", "4i", 0.3864, 0, 0.2379]], "relaxed_in": "r²SCAN", "before_relaxation": {"source": "a calculated one from the Alexandria database", "space_group": "C2/m", "cell": {"a": 5.146, "b": 6.154, "c": 4.513, "beta": 111.32}, "sites": [["Ni", "4g", 0, 0.2057, 0], ["Zn", "2c", 0, 0, 0.5], ["P", "4i", 0.3892, 0, 0.2366]]}}, "values": {"formation_energy_eV_per_atom": -0.335, "energy_above_hull_meV_per_atom": 99, "cohesive_energy_eV_per_atom": 3.84, "band_gap_eV": 0.0, "states_at_fermi_level_per_eV_per_atom": 0.4, "unenhanced_sommerfeld_coefficient_mJ_per_K2_per_mol_of_atoms": 0.95, "density_g_per_cm3": 6.27, "volume_Å3_per_atom": 12.96, "magnetic_order": "none", "dimensions_of_bonding": 3, "is_polar": false, "nearest_neighbours_Å": {"P–P": 2.22, "Ni–P": 2.26, "Ni–Zn": 2.56}, "neighbours": {"Ni": "4 P at 2.26 Å, 3 Ni (1 at 2.50 and 2 at 2.60 Å) and 2 Zn at 2.56 Å", "Zn": "4 Ni at 2.56 Å and 4 P (2 at 2.62 and 2 at 2.92 Å) [6 more P at 3.19 to 3.24 Å]", "P": "1 P at 2.22 Å, 4 Ni at 2.26 Å and 2 Zn at 2.62 and 2.92 Å"}, "shortest_distances_of_other_pairs_Å": {"Zn–Zn": 3.97}, "lowest_mixture_of_other_formulas": [{"formula": "Ni5P4", "space_group": "P6_3mc", "share_of_atoms": 0.4, "formation_energy_eV_per_atom": -0.504, "structure_is_from": "the Materials Project"}, {"formula": "Zn3P2", "space_group": "P4_2/nmc", "share_of_atoms": 0.333, "formation_energy_eV_per_atom": -0.277, "structure_is_from": "the Materials Project"}, {"formula": "Ni2P", "space_group": "Fm-3m", "share_of_atoms": 0.267, "formation_energy_eV_per_atom": -0.524, "structure_is_from": "Alexandria"}], "energy_above_that_mixture_meV_per_atom": 99}, "notes_on_the_results": {"notes": ["Through its 4 P, Ni shares edges with 4 Ni, and corners with 4 Ni (Ni–P–Ni 123°) and 8 Zn. Through its 4 P, Zn shares edges with 2 Zn, and corners with 16 Ni.", "The Ni₂P in the mixture lies 33 meV per atom below a measured form, which is in space group P-62m (COD 1537576).", "No lower state came from starting with parallel or opposed spins."]}, "run_times": {"relaxation_and_ground_state": ["The learned potential PET-OMat, first guess at the structure, which DFT may not use (5 atoms): 11 s on 4 vCPUs (AMD EPYC).", "r²SCAN single point, 9 runs (5 atoms): from 7 s (576 k-points, light settings) to 20 s (1,400 k-points) on 4 vCPUs (AMD EPYC), summing to 1.8 min.", "r²SCAN single point, 4 runs (10 atoms, spin-polarised, light settings): from 7 s to 9 s (both of those: 252 k-points) on 16 vCPUs (AMD EPYC), summing to 32 s.", "r²SCAN relaxation (5 atoms, 588 k-points, 6 steps): 9 s on 16 vCPUs (AMD EPYC).", "r²SCAN single point with band energies (5 atoms, 700 k-points, bands at 955 k-points): 9 s on 16 vCPUs (AMD EPYC).", "Together these used 21 vCPU-minutes."]}}